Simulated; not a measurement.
{"formula": "Ca5Sn2Sb", "space_group": "I4/mcm", "property": "relaxed structure and formation energy", "method": {"name": "r²SCAN", "program": "dft", "known_error": "On alloys and other crystals with few anions or none in our tests, it missed measured formation enthalpies by 0.05 eV per atom and volumes by 1.5% on average. Its competing phases and elements may have used any of our builds. Put on one zero, their energies agreed within 0.13 meV per atom in nine of ten, but about one magnetic run in fifty ended in another state."}, "notes": ["A learned potential took the relaxation's first steps, and DFT finished it. No distortion of lower symmetry was looked for, except any that an order of spins or orbitals brings, so the crystal may be unstable against one.", "The values with spin–orbit coupling rest on a further run, with no atom moved and the spins started along c. All the others leave it out.", "The hull is built from a list of measured and predicted phases of these elements, in the same method. Most of those were relaxed by a learned potential and then loosely by DFT, which in a few left the potential's cell as it was.", "A label such as Ca1 counts that element's sites, in the structure's order.", "The formation energy is relative to fcc Ca, grey Sn and rhombohedral Sb.", "Our list of phases has no other structure of this formula, so none was compared.", "Its gap is called direct or indirect in the zone of the magnetic cell, which is twice as large as the crystal's primitive cell and folds its bands.", "r²SCAN can choose the wrong magnetic order, or give one to a crystal that really has none."], "caution": "Some of these results are doubtful; see the notes after them.", "structure": {"cell": {"a": 8.151, "c": 15.023}, "sites": [["Ca", "4c", 0, 0, 0], ["Ca", "16l", 0.168, 0.668, 0.1454], ["Sn", "8h", 0.3731, 0.8731, 0], ["Sb", "4a", 0, 0, 0.25]], "relaxed_in": "r²SCAN", "before_relaxation": {"source": "a calculated one from the Alexandria database", "space_group": "I4/mcm", "cell": {"a": 8.169, "c": 15.069}, "sites": [["Ca", "4c", 0, 0, 0], ["Ca", "16l", 0.168, 0.668, 0.1458], ["Sn", "8h", 0.3722, 0.8722, 0], ["Sb", "4a", 0, 0, 0.25]]}}, "values": {"formation_energy_eV_per_atom": -0.896, "energy_above_hull_meV_per_atom": 10, "cohesive_energy_eV_per_atom": 3.33, "band_gap_eV": 0.36, "gap_is_direct": true, "least_direct_gap_eV": 0.36, "density_g_per_cm3": 3.72, "volume_Å3_per_atom": 31.19, "magnetic_order": "antiferromagnetic", "kind_of_order_is_decided_in_this_method": true, "net_moment_μB_per_formula_unit": 0.0, "formation_energy_with_spin_orbit_eV_per_atom": -0.896, "band_gap_with_spin_orbit_eV": 0.35, "dimensions_of_bonding": 3, "is_polar": false, "nearest_neighbours_Å": {"Sn–Sn": 2.93, "Ca–Sn": 3.21, "Ca–Sb": 3.42}, "neighbours": {"Ca1": "4 Sn at 3.21 Å, 8 Ca at 3.74 Å and 2 Sb at 3.76 Å", "Ca2": "3 Sn (1 at 3.22 and 2 at 3.27 Å), 2 Sb at 3.42 Å and 11 Ca at 3.67 to 4.37 Å", "Sn": "1 Sn at 2.93 Å and 8 Ca (2 at 3.21, 2 at 3.22 and 4 at 3.27 Å)", "Sb": "10 Ca (8 at 3.42 and 2 at 3.76 Å)"}, "lowest_mixture_of_other_formulas": [{"formula": "Ca2Sn", "space_group": "Pnma", "share_of_atoms": 0.5, "formation_energy_eV_per_atom": -0.766, "structure_is_from": "the Materials Project"}, {"formula": "Ca5Sb3", "space_group": "Pnma", "share_of_atoms": 0.333, "formation_energy_eV_per_atom": -1.194, "structure_is_from": "the Materials Project"}, {"formula": "CaSn", "space_group": "Cmcm", "share_of_atoms": 0.167, "formation_energy_eV_per_atom": -0.75, "structure_is_from": "the Materials Project"}], "energy_above_that_mixture_meV_per_atom": 10}, "notes_on_the_results": {"notes": ["The relaxed crystal is itself among the listed phases, one from Alexandria.", "Spin–orbit coupling changes the gap by at most a third, and on average narrows the direct gaps by under a third of the least one, so the bands are taken not to be inverted by it. Its band edges weren't searched for again with spin–orbit coupling, so its gap with that may be too wide.", "In r²SCAN, a gap as narrow as this crystal's is often half the real one, or less."]}, "run_times": {"relaxation_and_ground_state": ["The learned potential PET-MAD, first guess at the structure, which DFT may not use (16 atoms): 15 s on 4 vCPUs (AMD EPYC).", "r²SCAN single point, 7 runs (16 atoms): from 10 s (75 k-points, light settings) to 55 s (75 k-points, spin-polarised, light settings) on 4 vCPUs (AMD EPYC), summing to 2.9 min.", "r²SCAN single point, 6 runs: from 10 s (16 atoms, 200 k-points) to 39 s (32 atoms, 100 k-points, spin-polarised) on 16 vCPUs (AMD EPYC), summing to 2.1 min.", "r²SCAN relaxation, 3 runs: from 13 s (16 atoms, 75 k-points, 5 steps) to 48 s (32 atoms, 100 k-points, spin-polarised, 4 steps) on 16 vCPUs (AMD EPYC), summing to 83 s.", "r²SCAN single point with band energies, 4 runs (32 atoms, spin-polarised): from 30 s (18 k-points, bands at 10 k-points) to 72 s (100 k-points, bands at 25 k-points) on 16 vCPUs (AMD EPYC), summing to 3.3 min.", "r²SCAN+SOC single point with band energies (32 atoms, 18 k-points, bands at 10 k-points): 2.0 min on 16 vCPUs (AMD EPYC).", "Together these used 2.6 vCPU-hours."]}}